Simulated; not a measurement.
{"formula": "BaFeF4", "space_group": "Cmc2_1", "property": "formation and cohesive energy", "units": {"formation energy": "eV per atom", "cohesive energy": "eV per atom"}, "notes": ["The measured volume is a single paper's, mostly at room temperature, and other papers' can differ from it by 1 or 2%.", "These energies are for 0 K, without zero-point motion, and without spin–orbit coupling unless their method names it.", "The starting structure is a measured one from the Crystallography Open Database, with 12 atoms in the primitive cell.", "The ground states with a U are in r²SCAN+U (U = 2.5 eV on Fe) and PBE+U (U = 3.5 eV on Fe).", "Each ground state has the lowest of a few collinear magnetic orders, which needn't be the real crystal's.", "A method without structure_from relaxed the crystal itself. Its time sums all of its runs on this crystal, with any search of magnetic orders. A method with structure_from starts from that ground state, whose runs its time leaves out, and so does one with relaxed_again_from, which then relaxes the crystal by its own method. Runs on elements and free atoms, which many crystals share, are mostly left out too. Machines differ, so like runs' times can differ severalfold. K-points are counted before symmetry."], "calculated": {"the local density approximation": [{"method": "LDA", "program": "dft", "notes": ["The ground state's runs didn't search the filling of the open d or f shell, so a state of lower energy, perhaps with a gap, may have been missed.", "Its PAW files were made for PBE, and in tests two programs' LDA formation energies typically differed by 0.01 eV per atom, and by 0.02 in oxides."], "values": {"formation energy": -3.008}, "volume_above_measured_percent": -8.4, "magnetic_order": "antiferromagnetic", "vCPU_hours": 2.5, "longest_run": "LDA single point (48 atoms, 144 k-points, spin-polarised): 2.8 min on 16 vCPUs (AMD EPYC)"}], "GGAs": [{"method": "BLYP", "program": "dft", "values": {"formation energy": -3.053}, "volume_above_measured_percent": 7.2, "magnetic_order": "antiferromagnetic", "vCPU_hours": 1.4, "longest_run": "BLYP single point with band energies (24 atoms, 120 k-points, bands at 114 k-points, spin-polarised): 77 s on 16 vCPUs (AMD EPYC)"}, {"method": "PBE", "program": "dft", "values": {"formation energy": -2.897}, "volume_above_measured_percent": 3.2, "magnetic_order": "antiferromagnetic", "vCPU_hours": 1.2, "longest_run": "PBE single point with band energies (24 atoms, 120 k-points, bands at 45 k-points, spin-polarised): 59 s on 16 vCPUs (AMD EPYC)"}, {"method": "PBEsol", "program": "dft", "values": {"formation energy": -2.86}, "volume_above_measured_percent": -3.4, "magnetic_order": "antiferromagnetic", "vCPU_hours": 1.5, "longest_run": "PBEsol single point (24 atoms, 72 k-points, spin-polarised, light settings): 59 s on 4 vCPUs (AMD EPYC)", "notes_on_the_results": {"notes": ["Its formation energy is from bcc Ba (space group Im-3m), hcp Fe (space group P6_3/mmc, antiferromagnetic in PBEsol, unlike the real metal; PBEsol puts this form 37 meV per atom lower than bcc Fe) and F₂ molecules."]}}, {"method": "revPBE", "program": "dft", "values": {"formation energy": -2.812}, "volume_above_measured_percent": 8.7, "magnetic_order": "antiferromagnetic", "vCPU_hours": 1.2, "longest_run": "revPBE single point with band energies (24 atoms, 120 k-points, bands at 113 k-points, spin-polarised): 73 s on 16 vCPUs (AMD EPYC)"}, {"method": "RPBE", "program": "dft", "values": {"formation energy": -2.832}, "volume_above_measured_percent": 10.3, "magnetic_order": "antiferromagnetic", "vCPU_hours": 1.6, "longest_run": "RPBE single point with band energies (24 atoms, 100 k-points, bands at 19 k-points, spin-polarised): 97 s on 16 vCPUs (AMD EPYC)"}], "GGAs with dispersion forces": [{"method": "PBE+D3", "program": "dft", "values": {"formation energy": -2.924}, "volume_above_measured_percent": 0.6, "magnetic_order": "antiferromagnetic", "vCPU_hours": 1.2, "longest_run": "PBE+D3 single point with band energies (24 atoms, 120 k-points, bands at 114 k-points, spin-polarised): 77 s on 16 vCPUs (AMD EPYC)"}, {"method": "revPBE+D3", "program": "dft", "values": {"formation energy": -2.86}, "volume_above_measured_percent": 3.5, "magnetic_order": "antiferromagnetic", "vCPU_hours": 1.2, "longest_run": "revPBE+D3 single point with band energies (24 atoms, 120 k-points, bands at 114 k-points, spin-polarised): 61 s on 16 vCPUs (AMD EPYC)"}], "meta-GGAs": [{"method": "r²SCAN", "program": "dft", "values": {"formation energy": -3.287, "cohesive energy": 4.99}, "volume_above_measured_percent": -1.4, "magnetic_order": "antiferromagnetic", "vCPU_hours": 1.5, "longest_run": "r²SCAN single point with band energies (24 atoms, 120 k-points, bands at 86 k-points, spin-polarised): 1.7 min on 16 vCPUs (AMD EPYC)"}, {"method": "r²SCAN+D3", "program": "dft", "values": {"formation energy": -3.304}, "volume_above_measured_percent": -2.5, "magnetic_order": "antiferromagnetic", "vCPU_hours": 1.1, "longest_run": "r²SCAN+D3 single point with band energies (24 atoms, 120 k-points, bands at 86 k-points, spin-polarised): 72 s on 16 vCPUs (AMD EPYC)"}, {"method": "r²SCAN+D4", "program": "dft", "values": {"formation energy": -3.307}, "volume_above_measured_percent": -2.2, "magnetic_order": "antiferromagnetic", "vCPU_hours": 0.98, "longest_run": "r²SCAN+D4 single point with band energies (24 atoms, 120 k-points, bands at 86 k-points, spin-polarised): 94 s on 16 vCPUs (AMD EPYC)"}, {"method": "r²SCAN+rVV10", "program": "dft", "values": {"formation energy": -3.32, "cohesive energy": 5.1}, "volume_above_measured_percent": -3.5, "magnetic_order": "antiferromagnetic", "vCPU_hours": 1.0, "longest_run": "r²SCAN+rVV10 single point with band energies (24 atoms, 120 k-points, bands at 86 k-points, spin-polarised): 59 s on 16 vCPUs (AMD EPYC)"}], "functionals with a Hubbard U": [{"method": "PBE+U", "program": "dft", "is_fitted_to_such_measurements": true, "notes": ["The reference energies of O₂, F₂, Cl₂ and each metal with a U, and most values of U, were fitted to measured formation enthalpies, which may have included this crystal's."], "values": {"formation energy": -3.398}, "volume_above_measured_percent": 4.9, "magnetic_order": "antiferromagnetic", "vCPU_hours": 1.1, "longest_run": "PBE+U search for the lowest filling of the orbitals (12 atoms, 36 k-points, spin-polarised, light settings): 87 s on 4 vCPUs (AMD EPYC)"}, {"method": "r²SCAN+U", "program": "dft", "is_fitted_to_such_measurements": true, "notes": ["The reference energies of O₂, F₂, Cl₂ and each metal with a U, and most values of U, were fitted to measured formation enthalpies, which may have included this crystal's."], "values": {"formation energy": -3.376}, "volume_above_measured_percent": -0.5, "magnetic_order": "antiferromagnetic", "vCPU_hours": 1.6, "longest_run": "r²SCAN+U single point with band energies (24 atoms, 120 k-points, bands at 84 k-points, spin-polarised): 2.0 min on 16 vCPUs (AMD EPYC)"}], "hybrid functionals": [{"method": "B3LYP", "program": "dft", "values": {"formation energy": -3.441}, "volume_above_measured_percent": 4.3, "magnetic_order": "antiferromagnetic", "vCPU_hours": 8.4, "longest_run": "B3LYP single point (24 atoms, 24 k-points, spin-polarised): 9.3 min on 16 vCPUs (Intel Xeon)"}, {"method": "HSE06", "program": "dft", "values": {"formation energy": -3.323}, "volume_above_measured_percent": 1.5, "magnetic_order": "antiferromagnetic", "vCPU_hours": 8.8, "longest_run": "HSE06 single point (24 atoms, 24 k-points, spin-polarised): 13 min on 16 vCPUs (AMD EPYC)"}, {"method": "HSE06+D3", "program": "dft", "values": {"formation energy": -3.353}, "volume_above_measured_percent": -1.7, "magnetic_order": "antiferromagnetic", "vCPU_hours": 6.2, "longest_run": "HSE06+D3 single point (24 atoms, 24 k-points, spin-polarised): 5.1 min on 16 vCPUs (AMD EPYC)"}, {"method": "HSEsol", "program": "dft", "values": {"formation energy": -3.318}, "volume_above_measured_percent": -3.2, "magnetic_order": "antiferromagnetic", "vCPU_hours": 25, "longest_run": "HSEsol relaxation (24 atoms, 24 k-points, spin-polarised, 7 steps): 35 min on 16 vCPUs (AMD EPYC)"}, {"method": "PBE0", "program": "dft", "values": {"formation energy": -3.341}, "volume_above_measured_percent": 1.3, "magnetic_order": "antiferromagnetic", "vCPU_hours": 7.9, "longest_run": "PBE0 single point (24 atoms, 24 k-points, spin-polarised): 9.9 min on 16 vCPUs (AMD EPYC)"}, {"method": "r²SCAN0", "program": "dft", "values": {"formation energy": -3.598}, "volume_above_measured_percent": -1.8, "magnetic_order": "antiferromagnetic", "vCPU_hours": 7.0, "longest_run": "r²SCAN0 single point (24 atoms, 24 k-points, spin-polarised): 5.1 min on 16 vCPUs (AMD EPYC)"}, {"method": "r²SCANh", "program": "dft", "values": {"formation energy": -3.418}, "volume_above_measured_percent": -1.6, "magnetic_order": "antiferromagnetic", "vCPU_hours": 5.2, "longest_run": "r²SCANh single point (24 atoms, 24 k-points, spin-polarised): 5.0 min on 16 vCPUs (AMD EPYC)"}]}}